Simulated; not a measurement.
{"formula": "CePtIn", "space_group": "P-62m", "property": "phonon-limited electrical resistivity", "method": {"name": "An attempt at harmonic phonons and their coupling to the electrons by linear response in r²SCAN, without spin–orbit coupling, and then at the Boltzmann equation, whose result our own script scales to the converged plasma energy", "program": "dft", "known_error": "In our tests it gave 0.35 to 1.6 times the measured resistivities of 37 compounds, and typically 0.85 times, but no crystal in those tests has f electrons among its bands."}, "notes": ["The remaining notes are on the crystal's structure and ground state.", "r²SCAN leaves the 4f electron of trivalent Ce at the Fermi level, which can make an insulator a metal. A partly filled 4f shell has several states in r²SCAN, and a calculation can end in one that is up to 0.1 eV per atom above the lowest.", "r²SCAN can give a metal moments that are too large, or that the real one lacks, and can choose the wrong order."], "caution": "Some of these results are doubtful; see the notes after them.", "values": {"resistivity_300K_microohm_cm": null}, "structure": {"cell": {"a": 7.715, "c": 4.045}, "sites": [["Ce", "3f", 0.4131, 0, 0], ["Pt", "1a", 0, 0, 0], ["Pt", "2d", "1/3", "2/3", 0.5], ["In", "3g", 0.7497, 0, 0.5]], "relaxed_in": "r²SCAN", "starting_structure": "a calculated one from the Materials Project"}, "ground_state": {"method": "r²SCAN", "program": "dft", "energy_above_hull_meV_per_atom": 0, "magnetic_order": "ferromagnetic", "kind_of_order_is_decided_in_this_method": false}, "notes_on_the_results": {"notes": ["No value is given. The ground state has moments, which a run in PBEsol didn't keep, and this calculation is of the crystal without them.", "The run's numbers follow all the same. They may be far off.", "The DFT code relaxed the crystal again in r²SCAN, where its volume is 2.8% smaller and its cell's proportions change by 3%. Linear response gave its harmonic phonons and their coupling to the electrons, on a mesh that stands for a supercell 12 Å wide. The electrons' smearing of 0.4 eV, with which the phonons were calculated, can hide a weak charge-density wave. For the sums over the Fermi surface, the phonons and their coupling were interpolated onto a much denser mesh.", "By the Boltzmann equation, phonons give a perfect crystal 47.2 μΩ cm at 300 K, as the inverse of its mean conductivity. It is 72.1 in the plane of a and b, and 27.9 along c.", "Carriers, in r²SCAN: a plasma energy of 1.52 eV, 0.62 states per eV per atom at the Fermi level, and a root mean square speed of 0.18 × 10⁶ m/s. The plasma energy is a root mean square over directions. It is 1.24 in the plane of a and b, and 1.98 along c. The density of states is averaged over much less than 0.1 eV, and a mean over that range differs from it.", "Scattering: λ = 0.08, and λ_tr = 0.08 with each collision counted by how much it turns the current. Half of λ_tr comes from phonons under 9.9 meV. The lifetime, by Drude's formula, is 44.6 fs.", "In μΩ cm, the resistivity is 1207 λ_tr over the square of the plasma energy in eV, times 0.99 for how fully 300 K excites the phonons, and times 1.10 for the rest: the current favours the states that scatter least, and the bands change within kT of the Fermi level. With only the temperature and the phonons' excitation changed, as in Ziman's formula, it rises by 0.343% per K at 300 K, and falls to 9.96 μΩ cm at 77 K, where that formula errs high. Half of the resistivity at 77 K comes from phonons under 9.2 meV.", "The mean free path, weighted by the current, is 10.4 nm. A square wire 8 nm wide along c, the best of three directions at right angles, would have 51.4 μΩ cm, if its walls scatter every electron diffusely. Wires in other directions may differ: in our two tests on cubic metals, they gave up to 7% more in NiAl, and about twice as much in ReO₃.", "By Drude's formula, the resistivity is scaled from the plasma energy on the Fermi surface's mesh to the converged one. The mean free path isn't scaled, and its change with the mesh isn't given. With an eighth of the points on the mesh for the Fermi surface, the resistivity comes out 1% lower, and the wire's differs by 1%. The density of states on the mesh for the Fermi surface is 8% below the converged one, so λ is probably about as much too low. The figure that is given for the states at the Fermi level is the converged one, and not the mesh's. There were 2 runs, in which the phonons' mesh, the k-points and the Fermi surface's mesh stood for supercells of the following widths. At 12, 37 and 98 Å, the Fermi surface wasn't well resolved, and λ was 0.079. The run at 12, 37 and 147 Å gave this result. The phonons' own mesh wasn't refined. At q = (0, 0, 0.5) and q = (0.5, 0, 0.5) in the reciprocal axes of the cell that is given, where a distortion would double the primitive cell, the phonons are merely interpolated, so an instability there could be missed.", "r²SCAN treats the f electrons of Ce as ordinary band electrons, which is wrong where they are nearly localised. Their repulsion, which is left out, makes them heavier and scatters the carriers, so the real resistivity may be several times higher. Spin–orbit coupling is left out, which may matter with Ce and Pt.", "The remaining notes are on the crystal's structure and ground state.", "Learned potentials relaxed some other structures of this formula and put them higher, and DFT didn't calculate them, so one may still be lower.", "The magnetic order is undecided, since the lowest states are too close to rank with confidence."]}, "run_times": {"this_property": ["r²SCAN single point, 2 runs (9 atoms): 11 s (54 k-points) and 27 s (588 k-points) on 4 vCPUs (AMD EPYC).", "r²SCAN relaxation (9 atoms, 225 k-points, 6 steps): 29 s on 4 vCPUs (AMD EPYC).", "r²SCAN DFPT electron–phonon coupling with its ground state, Boltzmann resistivity and Eliashberg equations, 2 runs (9 atoms, 324 k-points, 12-point q-mesh): 13 min (6,144-point fine k- and q-mesh) and 20 min (20,736-point fine k- and q-mesh) on 60 vCPUs (AMD EPYC).", "Together these used 33 vCPU-hours."]}}